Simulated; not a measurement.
{"formula": "ZrAuSn2", "space_group": "P4/nmm", "property": "Bader charges", "method": {"name": "r²SCAN, with Bader's analysis of the density", "program": "our DFT code", "known_error": "In our tests on over 100 crystals, our DFT code's and VASP's mean charges of an element differed by 0.01 e in the median, and by about 0.3 e at most, in perchlorates, where our DFT code's match a calculation with all the electrons."}, "notes": ["Sites are numbered by element in the order of the structure's list, and are given only where an element's atoms differ by 0.05 e or more.", "A Bader charge is not an oxidation state: in a salt it's usually smaller, and in an alloy it also counts how the atoms share the space.", "Our own script averages the atoms' charges, and gives any maximum of the density on a bond between two like atoms of a non-metal or metalloid to those atoms.", "Electrons between the atoms, as in an electride, count as an atom's unless the density has a maximum there.", "The values leave out spin–orbit coupling.", "The remaining notes are on the crystal's structure and ground state.", "r²SCAN puts grey tin, the reference for Sn, about 0.1 eV per atom too far below white tin, the metal (against the real difference in Mehl et al., arXiv:2010.07168). So a metal's formation energy can be about 0.1 eV too high for each Sn atom, as our fit to measured intermetallics also finds, with a wide scatter. That changes its energy above the hull only where elemental Sn is a competing phase."], "structure": {"origin_choice": 2, "cell": {"a": 4.225, "c": 9.636}, "sites": [["Zr", "2c", 0.25, 0.25, 0.2593], ["Au", "2a", 0.75, 0.25, 0], ["Sn", "2b", 0.75, 0.25, 0.5], ["Sn", "2c", 0.25, 0.25, 0.8023]], "relaxed_in": "r²SCAN", "starting_structure": "a calculated one from the Open Quantum Materials Database"}, "values": {"mean_charges_e": {"Zr": 1.39, "Au": -0.74, "Sn": -0.32}, "charges_of_unlike_sites_e": {"Sn1": -0.48, "Sn2": -0.17}, "mean_basin_volumes_Å3": {"Zr": 16.2, "Au": 21.6, "Sn": 24.1}}, "ground_state": {"method": "r²SCAN", "program": "our DFT code", "energy_above_hull_meV_per_atom": 59, "magnetic_order": "none"}, "run_times": {"this_property": ["Our DFT code, r²SCAN single point with Bader charges (8 atoms, 576 k-points): 20 s on 4 vCPUs (AMD EPYC)."]}}